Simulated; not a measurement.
{"formula": "BiPtTe", "space_group": "Pmn2_1", "property": "optical response and colour of a metal", "method": {"name": "r²SCAN+rVV10", "program": "dft", "known_error": "In our tests on 21 metals, its reflectance near 633 nm missed the measured one by 4 percentage points in the median, but by 19 to 28 in copper, TiN and AuAl₂, and in an earlier test by 38 in VN."}, "notes": ["The spectrum is that of independent particles, without local fields or spin–orbit coupling. The free electrons' damping isn't calculated, but taken as 0.1 eV. The transitions between bands are smeared by 0.1 eV, and their lifetimes, which would smooth peaks and dips, are left out.", "A reflectance is a flat surface's at normal incidence, and the colour is that of its mirror reflection in daylight. They and ε are means over polarisations. The film is free-standing and has that mean ε, and the sunlight is AM1.5G. The sphere is far smaller than the wavelength, and a value for a range is a mean over photon energy. The dip is the lowest clear local minimum from 390 to 750 nm, and its place is only rough.", "The lowest plasmon is taken as the first energy at which ε₁ rises through zero with an ε₂ under 2, or under 5 if that zero is sharp. The strongest peak of energy loss can lie far higher. Over 8 eV ε₁ often grazes zero, so the plasmon can be many eV wide, and another zero could have counted. Its energy hasn't been tested against measurement."], "values": {"unscreened_plasma_energy_of_free_electrons_eV": 4.51, "least_unscreened_plasma_energy_over_polarisations_eV": 4.23, "polarisation_of_plasmon_and_onset": "along c", "lowest_plasmon_eV": 16.37, "interband_onset_eV": null, "reflectance_percent": {"450 nm": 55, "550 nm": 52, "633 nm": 55, "650 nm": 55}, "permittivity_at_633_nm": {"ε1": 3.5, "ε2": 25}, "dip_in_reflectance": {"wavelength_nm": 520, "reflectance_percent": 51}, "interband_ε2": {"0.5 eV": 30, "0.75 eV": 21, "1 eV": 16, "1.25 eV": 20, "1.5 eV": 21, "2 eV": 24, "3 eV": 15, "5 eV": 8.3}, "colour_CIELAB": {"L*": 78, "a*": 3, "b*": -2, "C*": 4}, "sunlight_absorbed_by_an_opaque_piece_percent": 45, "daylight_through_a_10_nm_film_percent": 21, "width_of_hyperbolic_range_eV": 0.0, "absorption_of_a_small_sphere_in_water_um2_per_um3": {"400 to 700 nm": 13, "700 to 1350 nm": 5.4}, "mean_interband_ε2_from_800_to_2500_nm": 21}, "structure": {"cell": {"a": 4.226, "b": 5.54, "c": 6.677}, "sites": [["Bi", "2a", 0, 0.0267, 0], ["Pt", "2a", 0, 0.2582, 0.3679], ["Te", "2a", 0, 0.4678, 0.7334]], "relaxed_in": "r²SCAN+rVV10", "starting_structure": "a calculated one from the Alexandria database"}, "ground_state": {"method": "r²SCAN+rVV10", "program": "dft", "energy_above_hull_meV_per_atom": 15, "magnetic_order": "none"}, "notes_on_the_results": {"notes": ["The free electrons' plasma energy is 4.51 eV (4.2 along a, 4.3 along b and 5.0 along c). The plasmon is given for light polarised along c, where the crystal conducts best. That polarisation's ε₁ first rises through zero at 1.08 eV, but with an ε₂ of 17 that is too damped to count as a plasmon. The lowest zero that is sharp, or has little loss, is the plasmon at 16.37 eV.", "Up to 8 eV, the mean ε₂ of the transitions between bands has local peaks of 31 at 0.6 eV and 26 at 1.8 eV. For light polarised along c, the ε₂ of the transitions between bands is already over 1 at 0.3 eV, the lowest energy that is looked at, so no onset is given. A clear window, in which it stays under 1 just above the plasmon, is looked for only where the plasmon lies under 5 eV.", "At 633 nm, depending on the polarisation, it reflects 56% along a, 57% along b and 52% along c, a contrast of 5 points.", "The absorption of a small sphere of it in water has no strong, clear peak between 0.5 and 5 eV, but rises to 63 μm² per μm³ by 5 eV. The sphere's plasmon needs ε₁ near −3.5 and a small ε₂.", "From 3.53 eV to 3.78 eV, ε₁ is negative for one polarisation and positive for another, and that is the widest of several such stretches. But to count as hyperbolic it has to be larger in size than ε₂ in both, and no such range is 0.05 eV wide. Within that stretch it comes nearest at 3.64 eV, where ε is 0.35 + 11i along a, −3.6 + 13i along b and −3.1 + 12i along c.", "The remaining notes are on the crystal's structure and ground state.", "The crystal lies 15 meV per atom above another structure of this formula, one from the Materials Project in space group P2_13."]}, "run_times": {"this_property": ["r²SCAN+rVV10 single point with independent-particle optics (6 atoms, 400 k-points, 200-point k-mesh for the optics, 104 bands, k·p interpolation between the k-points): 1.9 min on 4 vCPUs (Intel Xeon)."]}}